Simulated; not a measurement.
{"formula": "PtSi", "space_group": "Pnma", "property": "dilute substitutional solute", "of": {"solute": "Al"}, "method": {"name": "r²SCAN supercell, relaxed in a fixed cell and corrected for its strain", "program": "dft", "known_error": "In pure non-magnetic metals, plain r²SCAN missed 22 measured heats of solution by 0.13 eV on average and up to 0.5, 32 changes of volume by 0.6 Å³ and up to 3.8, with transition metals' the worst, and 18 bindings with a vacancy by 0.07 eV and up to 0.2, and all three heats at saturation were 0.3 to 0.7 eV too high; no compound was checked."}, "notes": ["One atom of Al took the place of one of Si or Pt in a supercell of 64 atoms that repeats every 10.9 Å, and the atoms were relaxed in the fixed cell. Each of two unlike sites was calculated.", "No site between the atoms was calculated. Each relaxation kept its starting symmetry, so a lower form with less would have been missed. Zero-point motion and the entropy of vibrations are left out.", "The values leave out spin–orbit coupling."], "structure": {"cell": {"a": 5.616, "b": 3.61, "c": 5.95}, "sites": [["Pt", "4c", 0.0069, 0.25, 0.1938], ["Si", "4c", 0.3223, 0.25, 0.9176]], "relaxed_in": "r²SCAN", "starting_structure": "a measured one from the Crystallography Open Database"}, "values": {"replaces": "Si", "heat_of_solution_from_its_element_eV": -1.55, "chemical_potential_of_the_replaced_atom_for_that_heat_from_its_element_eV": -0.44, "heat_of_solution_at_saturation_eV": -0.13, "change_of_volume_Å3_per_solute_atom": 0.0}, "ground_state": {"method": "r²SCAN", "program": "dft", "energy_above_hull_meV_per_atom": 0, "magnetic_order": "none"}, "notes_on_the_results": {"notes": ["Its heat of solution on Si is −1.55 eV, counted from fcc Al (space group Fm-3m), so dissolving it gives off heat. That is for the growth of the host that favours the solute most, with a chemical potential, counted from the element at 0 K, of −0.44 eV for Si, in equilibrium with solid Pt₆Si₅ from the Materials Project. It would be 0.84 eV on Pt, in the growth that favours each. At saturation the heat on Si is −0.13 eV, with chemical potentials, counted from the elements at 0 K, of −1.03 eV for Al and −0.04 eV for Si, in equilibrium with solid Pt₄AlSi₃ (structure by analogy). With little or no cost even then, it may dissolve far beyond the dilute limit, or form a compound that isn't listed.", "Relaxing moves the nearest atoms: 6 Pt by 0.04 Å outwards on average; 2 Si by 0.03 Å inwards on average. By the cell's stress and the host's bulk modulus, each atom of Al would hardly change the crystal's volume, by 0.0 Å³. No moment was put on the solute."]}, "run_times": {"this_property": ["Choice of a supercell: 3 s on 16 vCPUs (Intel Xeon).", "r²SCAN single point, 3 runs (8 atoms, 1,152 k-points): 19 to 21 s each on 4 vCPUs (AMD EPYC), summing to 59 s.", "r²SCAN single point, 4 runs (64 atoms): from 62 s (16 k-points, spin-polarised) to 3.4 min (144 k-points) on 16 vCPUs (AMD EPYC), summing to 8.2 min.", "r²SCAN relaxation in a fixed cell, 4 runs (64 atoms, 16 k-points): from 38 s (4 steps) to 55 s (6 steps) on 16 vCPUs (AMD EPYC), summing to 3.0 min.", "Together these used 3.1 vCPU-hours.", "Its runs, timed or not, include those on the perfect crystal, but not any shared ones behind its elements' energies and its competing phases."]}}